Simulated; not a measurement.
{"formula": "VSbO4", "space_group": "P2_1/c", "property": "band gap and magnetic moments under pressure", "method": {"name": "r²SCAN, from cells of slightly less and more volume with the shape and atoms relaxed, at 0 K", "program": "dft", "known_error": "In our tests of r²SCAN on nine mostly stiff crystals without moments, the gap's dE/d ln V was on average 1.0 eV from the measured one and its dE/dP 7 meV per GPa, though a soft crystal's error per GPa can be many times that, and those tests say nothing of a magnet's slopes."}, "notes": ["The slopes leave out spin–orbit coupling, which can change them.", "The remaining notes are on the crystal's structure and ground state.", "r²SCAN can choose the wrong magnetic order, or give one to a crystal that really has none."], "caution": "Some of these results are doubtful; see the notes after them.", "structure": {"cell": {"a": 5.547, "b": 4.618, "c": 5.573, "beta": 112.17}, "sites": [["V", "2a", 0, 0, 0], ["Sb", "2d", 0.5, 0, 0.5], ["O", "4e", 0.1576, 0.194, 0.3535], ["O", "4e", 0.3493, 0.6999, 0.6586]], "relaxed_in": "r²SCAN", "starting_structure": "a calculated one from the Alexandria database"}, "values": {"gap_slope_with_pressure_meV_per_GPa": -2.3, "gap_slope_with_log_volume_eV": 0.5, "least_direct_gap_slope_with_log_volume_eV": 0.07, "log_moment_slope_with_log_volume": 0.18, "hydrostatic_bulk_modulus_GPa": 216}, "ground_state": {"method": "r²SCAN", "program": "dft", "energy_above_hull_meV_per_atom": 0, "band_gap_eV": 0.65, "band_gap_with_spin_orbit_eV": 0.65, "magnetic_order": "antiferromagnetic"}, "notes_on_the_results": {"notes": ["With 2% less and more volume (steps of 0.02 in ln V), and the shape and atoms relaxed, in the same magnetic order, the pressure changes by +4.54 and −4.12 GPa, which is a bulk modulus of 216 GPa. Each 1% of volume changes a by 0.35%, b by 0.39% and c by 0.32%, and the angles too.", "The r²SCAN gap changes by −11 meV when squeezed and by +9 meV when stretched, so dE/d ln V is 0.50 eV and dE/dP is −2.3 meV per GPa.", "The least direct gap changes by −2 meV when squeezed and by +1 meV when stretched, so its dE/d ln V is 0.07 eV and its dE/dP is −0.3 meV per GPa.", "The integral of the spin density's size, which is 0.35 μB per atom, changes by −0.35% when squeezed and by +0.36% when stretched, so d ln m/d ln V is 0.18.", "A slope of under 1 eV in the volume is within the method's error, so even its sign is unsure.", "The remaining notes are on the crystal's structure and ground state.", "Without a U, the gap in r²SCAN of a compound with moments on an open d shell can be several times too narrow."]}, "run_times": {"this_property": ["r²SCAN relaxation in a fixed cell, 7 runs (24 atoms, 144 k-points, spin-polarised): from 23 s to 84 s (both of those: 4 steps) on 16 vCPUs, summing to 4.4 min.", "r²SCAN single point with band energies, 3 runs (24 atoms, 144 k-points, spin-polarised): from 25 s (bands at 43 k-points) to 50 s (bands at 45 k-points) on 16 vCPUs (Intel Xeon), summing to 1.8 min.", "Together these used 1.7 vCPU-hours."]}}